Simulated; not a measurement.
{"formula": "Sr2MgNiIn6", "space_group": "P-3m1", "property": "optical response and colour of a metal", "method": {"name": "r²SCAN", "program": "dft", "known_error": "In our tests on 21 metals, its reflectance near 633 nm missed the measured one by 4 percentage points in the median, but by 19 to 28 in copper, TiN and AuAl₂, and in an earlier test by 38 in VN."}, "notes": ["The spectrum is that of independent particles, without local fields or spin–orbit coupling. The free electrons' damping isn't calculated, but taken as 0.1 eV. The transitions between bands are smeared by 0.1 eV, and their lifetimes, which would smooth peaks and dips, are left out.", "A reflectance is a flat surface's at normal incidence, and the colour is that of its mirror reflection in daylight. They and ε are means over polarisations. The film is free-standing and has that mean ε, and the sunlight is AM1.5G. The sphere is far smaller than the wavelength, and a value for a range is a mean over photon energy. The dip is the lowest clear local minimum from 390 to 750 nm, and its place is only rough.", "The lowest plasmon is taken as the first energy at which ε₁ rises through zero with an ε₂ under 2, or under 5 if that zero is sharp. The strongest peak of energy loss can lie far higher. Over 8 eV ε₁ often grazes zero, so the plasmon can be many eV wide, and another zero could have counted. Its energy hasn't been tested against measurement."], "structure": {"cell": {"a": 6.959, "c": 6.278}, "sites": [["Sr", "2d", "1/3", "2/3", 0.1636], ["Mg", "1a", 0, 0, 0], ["Ni", "1b", 0, 0, 0.5], ["In", "6i", 0.1891, 0.8109, 0.6837]], "relaxed_in": "r²SCAN", "starting_structure": "a calculated one from the Alexandria database"}, "values": {"unscreened_plasma_energy_of_free_electrons_eV": 4.22, "least_unscreened_plasma_energy_over_polarisations_eV": 3.93, "polarisation_of_plasmon_and_onset": "none, as they are those of the mean ε", "lowest_plasmon_eV": 11.04, "interband_onset_eV": null, "reflectance_percent": {"450 nm": 60, "550 nm": 58, "633 nm": 56, "650 nm": 56}, "permittivity_at_633_nm": {"ε1": -4.9, "ε2": 19}, "dip_in_reflectance": {"wavelength_nm": 620, "reflectance_percent": 55}, "interband_ε2": {"0.5 eV": 89, "0.75 eV": 51, "1 eV": 33, "1.25 eV": 25, "1.5 eV": 25, "2 eV": 19, "3 eV": 13, "5 eV": 4.2}, "plasmonic_quality_−ε1/ε2_at_633_nm": 0.26, "colour_CIELAB": {"L*": 80, "a*": 0, "b*": -3, "C*": 3}, "sunlight_absorbed_by_an_opaque_piece_percent": 35, "daylight_through_a_10_nm_film_percent": 23, "width_of_hyperbolic_range_eV": 0.0, "absorption_of_a_small_sphere_in_water_um2_per_um3": {"400 to 700 nm": 15, "700 to 1350 nm": 5.5}, "mean_interband_ε2_from_800_to_2500_nm": 40}, "ground_state": {"method": "r²SCAN", "program": "dft", "energy_above_hull_meV_per_atom": 83, "magnetic_order": "none"}, "notes_on_the_results": {"notes": ["The free electrons' plasma energy is 4.22 eV (4.4 across c and 3.9 along c). With the transitions between bands, the lowest plasmon lies at 11.04 eV, where the mean ε₁ rises through zero and ε₂, with the free electrons' part, is 0.29.", "The mean ε₂ of the transitions between bands is already over 1 at 0.3 eV, the lowest energy that is looked at, so no onset is given. A clear window, in which it stays under 1 just above the plasmon, is looked for only where the plasmon lies under 5 eV.", "At 633 nm, by axis, ε is −7.5 + 24i across c and 0.26 + 9.5i along c. Depending on the polarisation, it reflects 63% across c and 41% along c, a contrast of 22 points.", "The absorption of a small sphere of it in water has no strong, clear peak between 0.5 and 5 eV, but rises to 129 μm² per μm³ by 5 eV. The sphere's plasmon needs ε₁ near −3.5 and a small ε₂.", "From 1.95 eV to 2.78 eV, ε₁ is negative for one polarisation and positive for another. But to count as hyperbolic it has to be larger in size than ε₂ in both, and no such range is 0.05 eV wide. Within that stretch it comes nearest at 2.16 eV, where ε is −8.7 + 22i across c and 2.6 + 12i along c."]}, "run_times": {"this_property": ["r²SCAN single point with independent-particle optics (10 atoms, 336 k-points, 152 bands, k·p interpolation between the k-points): 1.8 min on 4 vCPUs (AMD EPYC)."]}}